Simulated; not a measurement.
{"formula": "TiVTc2", "space_group": "Fm-3m", "property": "plasma frequency and Fermi velocity", "method": {"name": "r²SCAN", "program": "The DFT code and BoltzTraP2 26.3.1", "known_error": "In our tests on 28 metals, its plasma frequencies missed the measured ones by 13% in the median and were mostly too high, most of all in the magnets Fe and FeSn, at 1.7 and 2.6 times the measured."}, "notes": ["BoltzTraP2 interpolated the bands from 1903 irreducible k-points. The sums over the Fermi surface are at 300 K, without spin–orbit coupling. The plasma frequency is Drude's, unscreened. All electrons are taken to have one mean free path λ, which isn't calculated. Correlations that make electrons heavier are left out."], "values": {"plasma_frequency_eV": 6.7, "rms_fermi_velocity_1e5_m_per_s": 5.83, "resistivity_times_mean_free_path_1e-16_ohm_m2": 6.83}, "structure": {"cell": {"a": 6.092}, "sites": [["Ti", "4a", 0, 0, 0], ["V", "4b", 0.5, 0.5, 0.5], ["Tc", "8c", 0.25, 0.25, 0.25]], "relaxed_in": "r²SCAN", "starting_structure": "a calculated one from the Materials Project"}, "ground_state": {"method": "r²SCAN", "program": "dft", "energy_above_hull_meV_per_atom": 6, "magnetic_order": "none"}, "notes_on_the_results": {"notes": ["On their own k-mesh, these sums have 0.72 states per eV and atom at the Fermi level.", "The remaining notes are on the crystal's structure and ground state.", "The crystal lies 6 meV per atom above another structure of this formula, one from OQMD in space group P4/mmm."]}, "run_times": {"this_property": ["r²SCAN single point with band energies, 8 runs (4 atoms, 9×9×9 k-mesh): from 3 s (bands at 56 k-points) to 7 s (bands at 752 k-points) on 4 vCPUs (AMD EPYC), summing to 41 s.", "r²SCAN single point with band energies (4 atoms, 9×9×9 k-mesh, bands at 1,903 k-points): 7 s on 16 vCPUs (Intel Xeon).", "BoltzTraP2, band interpolation and Boltzmann transport, 5 runs (4 atoms, 3 bands): from 10 s (286 irreducible k-points) to 65 s (1,903 irreducible k-points) on 4 vCPUs (AMD EPYC), summing to 1.9 min.", "Together these used 12 vCPU-minutes."]}}